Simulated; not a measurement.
{"series": "Ions by the loss of H from SiH₄₋ₙFₙ, in the gas", "what_changes": "the number of H ligands that F replaces, n", "about": "These values are gathered from the members' own records, and the series may have further members that aren't given here. A pair of members is compared in the methods that have both. The methods disagree on it if two put it in opposite orders, each by more than any stated margin, and it's otherwise too close to tell if one is within that margin. Signs are counted likewise. A percentage is null where the mean size is within the margin. Agreement between methods doesn't show that they're right.", "quantities": [{"quantity": "the threshold at 0 K of dissociative attachment, with the electron on what is lost, in eV", "methods_and_checks": ["A threshold is the least energy that an electron has to bring for the parts at rest, with no barrier or resonance calculated, and a negative one means that the step gives out energy. Single points in PySCF, in a triple-zeta basis with diffuse functions (quadruple zeta for CCSD(T)), on ωB97X-D3(BJ) structures, with a shared spin–orbit shift and, unless the value is vertical, zero-point energy. A member may never have been made. Each ion has the lowest form that any start reached. Other isomers weren't searched for, and may lie lower. Thresholds of attachment aren't checked against measurements."], "members": [{"member": "e⁻ + SiH4 → SiH3 + H⁻", "ωB97M-V": 3.16, "PBE0-D3(BJ)": 3.12, "r²SCAN-D4": 3.03, "B2GP-PLYP-D3(BJ)": 3.31, "CCSD(T)": 3.17}, {"member": "e⁻ + SiH3F → SiH2F + H⁻", "ωB97M-V": 3.24, "PBE0-D3(BJ)": 3.2, "r²SCAN-D4": 3.11, "B2GP-PLYP-D3(BJ)": 3.4, "CCSD(T)": 3.29}, {"member": "e⁻ + SiH2F2 → SiHF2 + H⁻", "ωB97M-V": 3.33, "PBE0-D3(BJ)": 3.28, "r²SCAN-D4": 3.19, "B2GP-PLYP-D3(BJ)": 3.49, "CCSD(T)": 3.39}, {"member": "e⁻ + SiHF3 → SiF3 + H⁻", "ωB97M-V": 3.52, "PBE0-D3(BJ)": 3.46, "r²SCAN-D4": 3.36, "B2GP-PLYP-D3(BJ)": 3.67, "CCSD(T)": 3.57}], "agreement": {"margin": 0.05, "all methods": {"on_each_member's_sign": {"agree": 4, "disagree": 0}, "on_each_pair's_order": {"agree": 6, "disagree": 0}}, "PBE0-D3(BJ) against ωB97M-V": {"on_each_member's_sign": {"agree": 4, "disagree": 0}, "on_each_pair's_order": {"agree": 6, "disagree": 0}, "mean_difference": -0.0475, "mean_absolute_difference_as_percent_of_the_mean_size": 1.4, "mean_absolute_difference_in_changes_between_members_as_percent_of_their_mean_size": 6.0}, "r²SCAN-D4 against ωB97M-V": {"on_each_member's_sign": {"agree": 4, "disagree": 0}, "on_each_pair's_order": {"agree": 6, "disagree": 0}, "mean_difference": -0.14, "mean_absolute_difference_as_percent_of_the_mean_size": 4.2, "mean_absolute_difference_in_changes_between_members_as_percent_of_their_mean_size": 8.5}, "B2GP-PLYP-D3(BJ) against ωB97M-V": {"on_each_member's_sign": {"agree": 4, "disagree": 0}, "on_each_pair's_order": {"agree": 6, "disagree": 0}, "mean_difference": 0.155, "mean_absolute_difference_as_percent_of_the_mean_size": 4.7, "mean_absolute_difference_in_changes_between_members_as_percent_of_their_mean_size": 3.4}, "CCSD(T) against ωB97M-V": {"on_each_member's_sign": {"agree": 4, "disagree": 0}, "on_each_pair's_order": {"agree": 6, "disagree": 0}, "mean_difference": 0.0425, "mean_absolute_difference_as_percent_of_the_mean_size": 1.3, "mean_absolute_difference_in_changes_between_members_as_percent_of_their_mean_size": 12.8}}}, {"quantity": "the threshold at 0 K of dissociative ionisation, in eV", "methods_and_checks": ["A threshold is the least energy that an electron has to bring for the parts at rest, with no barrier or resonance calculated, and a negative one means that the step gives out energy. Single points in PySCF, in a triple-zeta basis with diffuse functions (quadruple zeta for CCSD(T)), on ωB97X-D3(BJ) structures, with a shared spin–orbit shift and, unless the value is vertical, zero-point energy. A member may never have been made. Each ion has the lowest form that any start reached. Other isomers weren't searched for, and may lie lower. The check that follows covers only the members that are marked as within it. On 16 measured thresholds of dissociative ionisation (of halomethanes, three hydrides and three carbonyls), ωB97M-V is off by a mean of 0.25 eV (2.1%), which passes the limit of 3% that was set beforehand, as do its trends."], "members": [{"member": "e⁻ + SiH4 → SiH3⁺ + H + 2 e⁻", "ωB97M-V": 11.89, "PBE0-D3(BJ)": 11.93, "r²SCAN-D4": 12.05, "B2GP-PLYP-D3(BJ)": 11.83, "CCSD(T)": 11.99}, {"member": "e⁻ + SiH3F → SiH2F⁺ + H + 2 e⁻", "ωB97M-V": 11.96, "PBE0-D3(BJ)": 11.98, "r²SCAN-D4": 12.06, "B2GP-PLYP-D3(BJ)": 11.93, "CCSD(T)": 12.05}, {"member": "e⁻ + SiH2F2 → SiHF2⁺ + H + 2 e⁻", "ωB97M-V": 12.36, "PBE0-D3(BJ)": 12.37, "r²SCAN-D4": 12.41, "B2GP-PLYP-D3(BJ)": 12.36, "CCSD(T)": 12.46}, {"member": "e⁻ + SiHF3 → SiF3⁺ + H + 2 e⁻", "ωB97M-V": 13.29, "PBE0-D3(BJ)": 13.28, "r²SCAN-D4": 13.29, "B2GP-PLYP-D3(BJ)": 13.28, "CCSD(T)": 13.37}], "agreement": {"margin": 0.05, "all methods": {"on_each_member's_sign": {"agree": 4, "disagree": 0}, "on_each_pair's_order": {"agree": 5, "disagree": 0, "too_close_to_tell": 1}}, "PBE0-D3(BJ) against ωB97M-V": {"on_each_member's_sign": {"agree": 4, "disagree": 0}, "on_each_pair's_order": {"agree": 5, "disagree": 0, "too_close_to_tell": 1}, "mean_difference": 0.015, "mean_absolute_difference_as_percent_of_the_mean_size": 0.2, "mean_absolute_difference_in_changes_between_members_as_percent_of_their_mean_size": 3.5}, "r²SCAN-D4 against ωB97M-V": {"on_each_member's_sign": {"agree": 4, "disagree": 0}, "on_each_pair's_order": {"agree": 5, "disagree": 0, "too_close_to_tell": 1}, "mean_difference": 0.0775, "mean_absolute_difference_as_percent_of_the_mean_size": 0.6, "mean_absolute_difference_in_changes_between_members_as_percent_of_their_mean_size": 11.5}, "B2GP-PLYP-D3(BJ) against ωB97M-V": {"on_each_member's_sign": {"agree": 4, "disagree": 0}, "on_each_pair's_order": {"agree": 6, "disagree": 0}, "mean_difference": -0.025, "mean_absolute_difference_as_percent_of_the_mean_size": 0.2, "mean_absolute_difference_in_changes_between_members_as_percent_of_their_mean_size": 4.3}, "CCSD(T) against ωB97M-V": {"on_each_member's_sign": {"agree": 4, "disagree": 0}, "on_each_pair's_order": {"agree": 6, "disagree": 0}, "mean_difference": 0.0925, "mean_absolute_difference_as_percent_of_the_mean_size": 0.7, "mean_absolute_difference_in_changes_between_members_as_percent_of_their_mean_size": 1.5}}}, {"quantity": "the threshold at 0 K of dissociative attachment, with the electron on what remains, in eV", "methods_and_checks": ["A threshold is the least energy that an electron has to bring for the parts at rest, with no barrier or resonance calculated, and a negative one means that the step gives out energy. Single points in PySCF, in a triple-zeta basis with diffuse functions (quadruple zeta for CCSD(T)), on ωB97X-D3(BJ) structures, with a shared spin–orbit shift and, unless the value is vertical, zero-point energy. A member may never have been made. Each ion has the lowest form that any start reached. Other isomers weren't searched for, and may lie lower. Thresholds of attachment aren't checked against measurements."], "members": [{"member": "e⁻ + SiH4 → SiH3⁻ + H", "ωB97M-V": 2.47, "PBE0-D3(BJ)": 2.39, "r²SCAN-D4": 2.44, "B2GP-PLYP-D3(BJ)": 2.57, "CCSD(T)": 2.52}, {"member": "e⁻ + SiH3F → SiH2F⁻ + H", "ωB97M-V": 2.46, "PBE0-D3(BJ)": 2.4, "r²SCAN-D4": 2.48, "B2GP-PLYP-D3(BJ)": 2.57, "CCSD(T)": 2.55}, {"member": "e⁻ + SiH2F2 → SiHF2⁻ + H", "ωB97M-V": 2.27, "PBE0-D3(BJ)": 2.25, "r²SCAN-D4": 2.36, "B2GP-PLYP-D3(BJ)": 2.4, "CCSD(T)": 2.41}, {"member": "e⁻ + SiHF3 → SiF3⁻ + H", "ωB97M-V": 1.74, "PBE0-D3(BJ)": 1.75, "r²SCAN-D4": 1.88, "B2GP-PLYP-D3(BJ)": 1.87, "CCSD(T)": 1.91}], "agreement": {"margin": 0.05, "all methods": {"on_each_member's_sign": {"agree": 4, "disagree": 0}, "on_each_pair's_order": {"agree": 5, "disagree": 0, "too_close_to_tell": 1}}, "PBE0-D3(BJ) against ωB97M-V": {"on_each_member's_sign": {"agree": 4, "disagree": 0}, "on_each_pair's_order": {"agree": 5, "disagree": 0, "too_close_to_tell": 1}, "mean_difference": -0.0375, "mean_absolute_difference_as_percent_of_the_mean_size": 1.9, "mean_absolute_difference_in_changes_between_members_as_percent_of_their_mean_size": 13.0}, "r²SCAN-D4 against ωB97M-V": {"on_each_member's_sign": {"agree": 4, "disagree": 0}, "on_each_pair's_order": {"agree": 5, "disagree": 0, "too_close_to_tell": 1}, "mean_difference": 0.055, "mean_absolute_difference_as_percent_of_the_mean_size": 3.1, "mean_absolute_difference_in_changes_between_members_as_percent_of_their_mean_size": 24.4}, "B2GP-PLYP-D3(BJ) against ωB97M-V": {"on_each_member's_sign": {"agree": 4, "disagree": 0}, "on_each_pair's_order": {"agree": 5, "disagree": 0, "too_close_to_tell": 1}, "mean_difference": 0.117, "mean_absolute_difference_as_percent_of_the_mean_size": 5.3, "mean_absolute_difference_in_changes_between_members_as_percent_of_their_mean_size": 4.6}, "CCSD(T) against ωB97M-V": {"on_each_member's_sign": {"agree": 4, "disagree": 0}, "on_each_pair's_order": {"agree": 5, "disagree": 0, "too_close_to_tell": 1}, "mean_difference": 0.112, "mean_absolute_difference_as_percent_of_the_mean_size": 5.0, "mean_absolute_difference_in_changes_between_members_as_percent_of_their_mean_size": 17.2}}}]}